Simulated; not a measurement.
{"formula": "Ca3MgS4", "space_group": "P4/mmm", "property": "spin–orbit splittings at the band edges", "method": {"name": "r²SCAN with spin–orbit coupling", "program": "dft", "known_error": "In our tests on 11 semiconductors with no atom heavier than tellurium, r²SCAN's split-off energies were typically 5% under the measured ones (in Carrier and Wei, arXiv:cond-mat/0403409), while its gaps are usually too narrow, and its spin splittings have had only one test against measurement (Sakano et al., arXiv:1205.3005)."}, "notes": ["The bands, and so the gap, were made self-consistent with spin–orbit coupling, with no atom moved.", "The crystal has an inversion, which with time reversal keeps every level twofold, so no band's spins are split.", "The remaining notes are on the crystal's structure and ground state.", "The gap in r²SCAN is typically 20 to 30% too narrow, by our tests."], "structure": {"cell": {"a": 3.965, "c": 11.123}, "sites": [["Ca", "1a", 0, 0, 0], ["Ca", "2h", 0.5, 0.5, 0.2559], ["Mg", "1b", 0, 0, 0.5], ["S", "1c", 0.5, 0.5, 0], ["S", "1d", 0.5, 0.5, 0.5], ["S", "2g", 0, 0, 0.2608]], "relaxed_in": "r²SCAN", "starting_structure": "a calculated one from the Alexandria database"}, "values": {"r²SCAN_gap_without_the_coupling_eV": 2.8, "r²SCAN_gap_with_the_coupling_eV": 2.77, "valence_top_at": "Γ", "conduction_bottom_at": "Γ", "valence_split_off_energy_eV": 0.09, "valence_spin_splitting_meV": 0, "valence_spin_splitting_coefficient_α_eV_Å": 0, "conduction_spin_splitting_meV": 0, "conduction_spin_splitting_coefficient_α_eV_Å": 0}, "ground_state": {"method": "r²SCAN", "program": "dft", "energy_above_hull_meV_per_atom": 42, "magnetic_order": "none"}, "notes_on_the_results": {"notes": ["Without the coupling, the valence edge at Γ has three levels within 42 meV. With it, the second pair of levels there lies 24 meV lower than the first, and the third 109 meV lower. That fits one threefold level which the crystal field has split, with a split-off energy of 90 meV, though the levels' orbitals weren't examined.", "Without the coupling, the conduction edge isn't a threefold level that lies clear of the other bands, so it gets no split-off energy."]}, "run_times": {"this_property": ["r²SCAN+SOC single point with band energies (8 atoms, 50 k-points, with a search for the band edges over many further k-points): 10 s on 16 vCPUs (AMD EPYC)."]}}